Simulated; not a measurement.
{"film": "amorphous MgSiO₃", "guest": "Al", "method": "Plane-wave PAW DFT in our DFT code, at Γ, in fixed periodic cells with one added atom of the guest. Many starts were proposed by a learned potential, and r²SCAN found every structure here, with a cutoff of 330 eV, coarse grids and a held total spin. Energies are single points at those structures, with a free spin and the program's search for lower electronic states, in r²SCAN, r²SCAN+rVV10 and PBEsol at 570 eV, and in HSE06 and DD-PBE0 at 510 eV. (The cutoffs are smooth, and the program's warnings quote their upper ends, 10% higher.) Another method may prefer another site, spin or path than r²SCAN's. DD-PBE0 is PBE0 with 1/ε∞ of exact exchange, here 0.4. A full shell with a wide gap was tested for a magnetic state only in r²SCAN. There is no spin–orbit coupling, and no thermal or zero-point term. A cell's highest filled and lowest empty Kohn–Sham levels are given where they lie at the guest, shifted for its images, which can put them outside the gap.", "cells": "The film is modelled by 5 periodic cells, with no surface, which were chosen from 8 for a low energy and a wide gap. They were quenched from the melt, with springs to keep hot anions from pairing: 5 by the learned potential NEP89, under 1 GPa, at a median of about 9 K/ps. The learned potential PET-MAD-S 1.6 then annealed each briefly and kept whichever of 210 or more local disturbances lowered it, and r²SCAN+rVV10 relaxed it to zero stress. This record uses 2 of them.", "check_against_measurements": "We found no measured energy of solution or charge level to check these against. Ten ions' bonds in silica, two silicate glasses and As₂Se₃ were a mean of 3.7% from those in X-ray absorption, and mostly too long, which missed our mark of 3%. The measured ions have compensating charges nearby, which these lack, and six are in a glass of another composition.", "known_errors": "Cells scatter by a median 0.14 eV, and in 10 trials another seed's first search moved the stablest energy by a mean of 0.15 eV (each about 6% of a typical one), and at worst by 0.65 eV. In cells four times as large, 9 energies at charge +1 moved by a mean of 0.02 eV (about 1%), 16 at +2 by 0.10 eV (2%), and 10 at higher charges by 0.25 eV (5%), and at worst by 0.53 eV. About a tenth of charged sites have a potential that is centred away from the guest, and can be further off. VASP's r²SCAN, at the same structures, differed from 21 energies of solution by a mean of 0.04 eV (1.5%). A search twice as hard found a site over 0.1 eV lower for 16 of 81 charges, and ended that much higher for 3. Real films have rarer and deeper sites, and other defects, than a few small cells do, and their density may differ.", "film_alone": {"atoms_in_a_cell": {"Mg": 22, "O": 66, "Si": 22}, "density_g_per_cm3": 2.81, "r²SCAN_permittivity_at_Γ_as_a_median_of_three_cells": {"static": 7.14, "optical": 2.53}, "gap_at_Γ_eV": {"r²SCAN": 4.49, "r²SCAN+rVV10": 4.39, "PBEsol": 3.8, "HSE06": 5.57, "DD-PBE0": 7.84}}, "definitions": "An energy of solution is that of moving one atom from its own crystal (fcc Al, relaxed in each semilocal method on a dense mesh), or from the vacuum, to the lowest site found in a cell. Any electrons go to or from the middle of that method's gap. A real contact sets another Fermi level, and each eV higher adds the charge × 1 eV, so a negative energy needn't mean that the metal dissolves. A charge is the whole cell's, and needn't be the guest's oxidation state. Its images are corrected by Kumagai and Oba's scheme. Charges from 0 to +3 were tried. A learned potential relaxed over 100 starts in a cell, in its voids and its bonds, and at each charge r²SCAN relaxed the lowest few and some others. In cell 1 r²SCAN also started from low sites found there for Mn, Au and Co. In cell 2 r²SCAN also started from low sites found there for Ni, Ru and Ir. The guest replaces no atom, so a slow reaction with the film could end lower. A charge has values only if r²SCAN leaves no loose electron, hole or spin in the film in at least half of the cells, though the film's own bonds may take up or give a pair of electrons. A level under 0 or over the gap lies in a band. Two of the film's atoms count as bonded up to 0.33 Å over their covalent radii's sum, unless both are Si, Ge, B or P and they share two or more N, O or C neighbours. A bond is listed as broken or made only if their distance also changes by over 0.5 Å, and a metal's contacts with metals, Si or Ge aren't listed.", "references'_moments_μB": {"the_free_atom": 1.0}, "methods_agree_on": {"the_stablest_charge": true, "the_sign_from_its_crystal": true, "the_sign_from_the_free_atom": true}, "charges_with_no_value": {"+2": "In r²SCAN an electron lies in the film, away from the guest, in most or all of the cells."}, "doubts": ["Some of these results are doubtful; see the notes after them."], "notes_on_the_results": {"doubts": ["At charge 0 in cell 1, in r²SCAN, r²SCAN+rVV10, PBEsol, HSE06 and DD-PBE0, an electron lies in the film, away from the guest.", "At charge 0 in cell 1, the program questions the state or energy in HSE06 and DD-PBE0 (gap_may_close).", "At charge 0 in cell 2, the film ends 0.31 eV lower in r²SCAN once the guest is taken out again, and that gain isn't counted."]}, "run_times": ["the guest's starting places, by geometry alone, 2 runs: 9 s each on 4 vCPUs (AMD EPYC).", "relaxations with a learned potential, and not DFT, 16 runs (111 atoms): 7 to 51 s each on one shared H100.", "relaxations at each charge, in r²SCAN at the searches' cutoff, in our DFT code, 2 runs (111 atoms): 535 to 701 s each on 8 vCPUs (AMD EPYC).", "relaxations at each charge, in r²SCAN at the searches' cutoff, in our DFT code, 9 runs (111 atoms): 78 to 564 s each on 4 vCPUs (AMD EPYC, AMD EPYC 9755, Intel Xeon).", "single points in r²SCAN, then r²SCAN+rVV10, then PBEsol, with the search for lower states, in our DFT code, 8 runs (110 to 111 atoms): 44 to 258 s each on 8 vCPUs (AMD EPYC, AMD EPYC 9755, Intel Xeon).", "single points in HSE06, then DD-PBE0, with the search for lower states, in our DFT code, 7 runs (110 to 111 atoms): 12 to 29 s each on one H200.", "relaxations of the film with the guest taken out, in r²SCAN at the searches' cutoff, in our DFT code, 2 runs (110 atoms): 400 to 997 s each on 4 vCPUs (AMD EPYC, AMD EPYC 9755).", "single points in r²SCAN, with the search for lower states, in our DFT code, 2 runs (110 atoms): 169 to 205 s each on 8 vCPUs (AMD EPYC 9755, Intel Xeon).", "single points in HSE06, then DD-PBE0, with the search for lower states, in our DFT code (111 atoms): 25 s on one H100.", "the free atom in r²SCAN, in our DFT code (1 atoms): 227 s on 8 vCPUs (AMD EPYC).", "the free atom in r²SCAN+rVV10, in our DFT code (1 atoms): 298 s on 8 vCPUs (AMD EPYC).", "the free atom in PBEsol, in our DFT code (1 atoms): 52 s on 8 vCPUs (AMD EPYC).", "the free atom in HSE06, in our DFT code (1 atoms): 107 s on 8 vCPUs (AMD EPYC).", "the free atom in DD-PBE0, in our DFT code (1 atoms): 119 s on 8 vCPUs (AMD EPYC).", "the guest's own crystal, relaxed in r²SCAN, in our DFT code (1 atoms): 9 s on 8 vCPUs (AMD EPYC).", "the guest's own crystal, relaxed in r²SCAN+rVV10, in our DFT code (1 atoms): 8 s on 8 vCPUs (AMD EPYC).", "the guest's own crystal, relaxed in PBEsol, in our DFT code (1 atoms): 6 s on 8 vCPUs (AMD EPYC)."]}